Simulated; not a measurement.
{"formula": "Ba2AlNbO6", "space_group": "Fm-3m", "property": "point defect", "of": {"defect": "Si on Al's site"}, "method": {"name": "r²SCAN supercell at one k-point, searched from several starting structures in PBEsol, relaxed in VASP, given its energies by single points in our DFT code, corrected for its size, and set against HSE06's band edges", "program": "VASP 6.6.1 for the supercells' structures, with our DFT code for their energies, our DFT code for the band edges and the permittivity, and pydefect 0.10.1 for the correction", "known_error": "Twenty donors' levels were 0.15 eV from measured ones on average, but the seven deeper than 0.1 eV were 0.4 off and the worst 1.4; formation energies were 0.5 eV off for Schottky and Frenkel pairs, nearly all in halides, and a like calculation of neutral oxygen vacancies was 0.8 eV off. All those tests but the oxygen vacancies' had VASP's energies for the supercells, and not our DFT code's. The cells weren't relaxed again in our DFT code, which would usually change the energies only slightly. A capture's relaxation and emission peak are more sensitive to that."}, "notes": ["Charges from +1 to −1 were calculated, in a supercell of 60 atoms whose images lie 9.8 Å apart. There, at one mean-value k-point, away from Γ, VASP relaxed ten defect structures with PBEsol, and then, with r²SCAN, the best at each charge that the defect held. A relaxation stops, often at its first step in the second functional, once it is predicted to gain under 4 meV more in the first or 8 meV in the second, and that gain is counted. One that runs out of steps may have up to 50 meV left. The size correction (after Kumagai and Oba) uses a static permittivity of 28.", "Only the nearest neighbours are listed, so longer bonds may be left out. In such a compound of Nb, HSE06's gap may be too wide as well as too narrow, and the levels' depths err with it. The edges' error also passes into the formation energies of charged states, and of those with a shallow or localised carrier.", "The remaining notes are on the crystal's structure and ground state.", "In a wide-gap oxide of Ti, V, Nb, Ta, Mo or W, the gap in r²SCAN is typically 0 to 15% below the measured edge of absorption, by our tests."], "caution": "Some of these results are doubtful; see the notes after them.", "structure": {"cell": {"a": 7.976}, "sites": [["Ba", "8c", 0.25, 0.25, 0.25], ["Al", "4a", 0, 0, 0], ["Nb", "4b", 0.5, 0.5, 0.5], ["O", "24e", 0.2476, 0, 0]], "relaxed_in": "r²SCAN", "starting_structure": "a calculated one from the Alexandria database"}, "values": {"host_band_gap_eV": 4.49, "stable_charges": [1, 0], "further_charges_may_be_stable": true, "transition_levels": [{"charges": "+1/0", "above_valence_band_eV": 3.92, "below_conduction_band_eV": 0.56, "kind": "electron localised at the defect"}], "formation_energy_with_fermi_level_at_valence_band_top_eV": {"+1": -1.0, "0": 2.92}, "formation_energy_with_fermi_level_in_mid_gap_eV": 1.24, "growth_for_these_energies": {"favours_the_defect": "most", "chemical_potentials_from_elements_at_0_K_eV": {"Si": -2.39, "Al": -2.15}, "in_equilibrium_with": ["the phases into which the crystal would decompose, in its place", "solid BaAl₂O₄ from the Materials Project", "solid Ba₅Nb₄O₁₅ from the Materials Project", "solid Ba₄AlNbO₈ (structure by analogy)", "solid Ba₂SiO₄ from the Materials Project", "solid Ba₇Nb₆O₂₁ (structure by analogy)"]}, "unpaired_electrons": {"+1": 0, "0": 1}, "capture_of_a_carrier": {"charge_before": 0, "captures": "hole", "zero_phonon_line_eV": 3.92, "relaxation_energy_eV": 0.84, "mean_phonon_energy_meV": 79, "huang_rhys_factor": 10.6, "classical_barrier_to_nonradiative_capture_eV": 2.84, "emission_peak_if_radiative_eV": 3.09, "emission_width_at_300_K_eV": 0.63}}, "ground_state": {"method": "r²SCAN", "program": "our DFT code", "energy_above_hull_meV_per_atom": 10, "magnetic_order": "none"}, "notes_on_the_results": {"notes": ["Aligned by the mean electrostatic potential, HSE06's valence-band top lies 0.78 eV below r²SCAN's, and its conduction-band bottom 0.31 eV above r²SCAN's, whose gap is 3.40 eV with the supercell's settings. Unless it is said below, a deep level stays put while those edges move, so its depth changes by that edge's shift.", "The formation energies and levels are from single points in our DFT code with r²SCAN, at the same k-point, on the structures that VASP relaxed: the perfect cell's and the defect's at a charge of +1, and also as the trapped electron distorts it. The elements' energies are our DFT code's too, as the chemical potentials are. The structures, the spins, the orbitals that decide which states count and the relaxation that follows a capture are VASP's. So are r²SCAN's own gap and band edges above, and the energy by which the perfect crystal traps a carrier, which therefore compares only roughly with the energies here.", "At the level (+1/0) the electron is localised on a single Nb (one with 6 O neighbours). Its energy is taken from the orbital that it fills, in the distorted cell with that orbital empty, since r²SCAN would spread it out, and moves with the conduction-band bottom from r²SCAN to HSE06. It isn't known whether the defect can turn negative, since no starting structure put a second electron into the first one's distortion.", "At a charge of +1, it has 6 O at 1.86 Å, where Al had 6 O at 1.97 Å. At a charge of 0 the defect has the localised electron. 75% of its orbital is on one Nb. The Nb's 6 bonds to O, of 2.00 to 2.13 Å, lengthen by between 0.00 and 0.10 Å.", "These energies put the crystal 10 meV per atom above its competing phases of other formulas, which is within the functional's error, so it is taken as level with them, which narrows the chemical potentials' range or fixes them.", "At a charge of 0 the defect can capture a hole from the valence-band top, which frees 3.92 eV. The atoms then move, by 1.3 amu^½ Å in mass-weighted distance, and give 0.84 eV to phonons, so the emission peaks at 3.09 eV. Of that relaxation, 0.33 eV is the correction for the cell's size, mostly for the ions' polarisation beyond it. The motion and its forces are only those within the cell. By the forces that set off that motion, the phonons' mean energy is 79 meV, and so the Huang–Rhys factor is 11. That makes the band 0.60 eV wide at half its height in the cold, and 0.63 eV at 300 K. The two states' parabolas cross 2.8 eV up, which is the classical barrier to capture without light. Any error in HSE06's gap passes into these energies. Stiff modes rule the phonons' mean energy, so the Huang–Rhys factor is a lower bound. The hole is taken from its band's edge, though by this method it first traps itself in this crystal, by 0.30 eV, which would lower the zero-phonon line by as much. In our tests in GaN, this method's emission peaks were 0.15 to 0.9 eV too low.", "At a charge of −1 the extra electrons spread widely from each of the search's usual starting structures that settled in PBEsol, whose conduction band lies too low. So four distorted starting structures were relaxed again at a k-point where that band lies 0.05 eV higher. None gave a settled structure with those electrons localised in the gap. A DX centre isn't ruled out.", "By this method an electron also traps itself in the perfect crystal, by 0.45 eV, so no more than the rest of its depth binds it to the defect.", "O₂ is taken as no richer than at 1000 K and 1 bar, and all else is at 0 K. With the Fermi level less than 1.00 eV above the valence-band top its energy is below zero, so it would form until it had pushed the Fermi level back."]}, "run_times": {"this_property": ["Our DFT code, r²SCAN single point (10 atoms, 4×4×4 k-mesh): 4 s on 4 vCPUs (AMD EPYC).", "Our DFT code, HSE06 single point (10 atoms, 4×4×4 k-mesh): 10 s on 16 vCPUs (AMD EPYC).", "Our DFT code, r²SCAN single point with band energies (10 atoms, 5×5×5 k-mesh, bands at 4 k-points): 6 s on 4 vCPUs (AMD EPYC).", "Our DFT code, r²SCAN DFPT Γ-point phonons, permittivity and Born charges with their ground state (10 atoms, 4×4×4 k-mesh, further k-points of its own for the field's response): 22 s on 4 vCPUs (AMD EPYC).", "pydefect, finite-size charge corrections, 17 runs: 2 to 3 s each on 4 vCPUs (AMD EPYC), summing to 36 s.", "Our DFT code, r²SCAN single point, 3 runs (60 atoms, 1 k-point): from 11 s (charged cell) to 1.7 min on 4 vCPUs (Intel Xeon), summing to 2.1 min.", "Our DFT code, r²SCAN single point with band energies (10 atoms, 5×5×5 k-mesh, bands at 16 k-points): 9 s on 4 vCPUs (Intel Xeon).", "Its runs, timed or not, include those on the perfect crystal, and any on an element, but not those behind its hull of competing phases."]}}